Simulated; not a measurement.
{"series": "Core levels after a step on bare Ir(111): MoCl₅ loses one Cl after another, the first as it arrives from the gas", "what_changes": "the number of ligands already lost", "about": "These values are gathered from the members' own records, and the series may have further members that aren't given here. A pair of members is compared in the methods that have both. The methods disagree on it if two put it in opposite orders, each by more than any stated margin, and it's otherwise too close to tell if one is within that margin. Signs are counted likewise. A percentage is null where the mean size is within the margin. Agreement between methods doesn't show that they're right.", "quantities": [{"quantity": "Mo 3d5/2 binding energy from the Fermi level, in eV", "methods_and_checks": ["Plane-wave PAW DFT in VASP 6.6.1, as the difference of total energies with and without a core hole, corrected on a surface for the hole's periodic images. Each functional takes the same structure, which r²SCAN+rVV10 in our DFT code relaxed, mostly from a learned potential's proposal. Each element's binding energies are tied to one measured line, so the functionals' agreement on their size shows little, and it's their changes between members that test them. The runs have a frozen core, and on our test molecules r²SCAN's 2p shifts of Al, Si, P and S were on average 6 to 7% larger than all-electron PySCF's, by up to 0.6 eV, and some metals' were off by as large a share or more. A small shift whose initial- and final-state parts nearly cancel can be off by a larger one. A member with unlike atoms of an element gives the sort that its note names. Unless the quantity names an element, that atom can be of another element from one member to the next, as the one that binds comes first. Outside metals each face has its own zero, its vacuum level, so a change of binding energy between faces includes that of their potentials, and spectra wouldn't show it as it stands. Members can differ in their site and coverage, and their own records have the known errors."], "members": [{"member": "0", "note": "3d5/2 of Mo in Cl4Mo, bonded to 4 Cl, and to 2 Ir of the surface; its own record has a doubt; its sort is unchecked against measurements", "r²SCAN": 228.79, "RPBE": 228.72, "PBEsol": 228.7}, {"member": "1", "note": "3d5/2 of Mo in Cl3Mo, bonded to 3 Cl, and to 3 Ir of the surface; its sort is unchecked against measurements", "r²SCAN": 228.68, "RPBE": 228.57, "PBEsol": 228.57}], "agreement": {"margin": 0.1, "all methods": {"on_each_member's_sign": {"agree": 2, "disagree": 0}, "on_each_pair's_order": {"agree": 1, "disagree": 0}}, "RPBE against r²SCAN": {"on_each_member's_sign": {"agree": 2, "disagree": 0}, "on_each_pair's_order": {"agree": 1, "disagree": 0}, "mean_difference": -0.09, "mean_absolute_difference_as_percent_of_the_mean_size": 0.0, "mean_absolute_difference_in_changes_between_members_as_percent_of_their_mean_size": 36.4}, "PBEsol against r²SCAN": {"on_each_member's_sign": {"agree": 2, "disagree": 0}, "on_each_pair's_order": {"agree": 1, "disagree": 0}, "mean_difference": -0.1, "mean_absolute_difference_as_percent_of_the_mean_size": 0.0, "mean_absolute_difference_in_changes_between_members_as_percent_of_their_mean_size": 18.2}}}, {"quantity": "Cl 2p3/2 binding energy from the Fermi level, in eV", "methods_and_checks": ["Plane-wave PAW DFT in VASP 6.6.1, as the difference of total energies with and without a core hole, corrected on a surface for the hole's periodic images. Each functional takes the same structure, which r²SCAN+rVV10 in our DFT code relaxed, mostly from a learned potential's proposal. Each element's binding energies are tied to one measured line, so the functionals' agreement on their size shows little, and it's their changes between members that test them. The runs have a frozen core, and on our test molecules r²SCAN's 2p shifts of Al, Si, P and S were on average 6 to 7% larger than all-electron PySCF's, by up to 0.6 eV, and some metals' were off by as large a share or more. A small shift whose initial- and final-state parts nearly cancel can be off by a larger one. A member with unlike atoms of an element gives the sort that its note names. Unless the quantity names an element, that atom can be of another element from one member to the next, as the one that binds comes first. Outside metals each face has its own zero, its vacuum level, so a change of binding energy between faces includes that of their potentials, and spectra wouldn't show it as it stands. Members can differ in their site and coverage, and their own records have the known errors."], "members": [{"member": "0", "note": "2p3/2 of Cl, bonded to 3 Ir of the surface; its sort is unchecked against measurements", "r²SCAN": 198.66, "RPBE": 198.75, "PBEsol": 198.81}, {"member": "1", "note": "2p3/2 of Cl, bonded to 3 Ir of the surface; its sort is unchecked against measurements", "r²SCAN": 198.64, "RPBE": 198.73, "PBEsol": 198.79}], "agreement": {"margin": 0.1, "all methods": {"on_each_member's_sign": {"agree": 2, "disagree": 0}, "on_each_pair's_order": {"agree": 0, "disagree": 0, "too_close_to_tell": 1}}, "RPBE against r²SCAN": {"on_each_member's_sign": {"agree": 2, "disagree": 0}, "on_each_pair's_order": {"agree": 0, "disagree": 0, "too_close_to_tell": 1}, "mean_difference": 0.09, "mean_absolute_difference_as_percent_of_the_mean_size": 0.0, "mean_absolute_difference_in_changes_between_members_as_percent_of_their_mean_size": null}, "PBEsol against r²SCAN": {"on_each_member's_sign": {"agree": 2, "disagree": 0}, "on_each_pair's_order": {"agree": 0, "disagree": 0, "too_close_to_tell": 1}, "mean_difference": 0.15, "mean_absolute_difference_as_percent_of_the_mean_size": 0.1, "mean_absolute_difference_in_changes_between_members_as_percent_of_their_mean_size": null}}}, {"quantity": "shift from the substrate's own line, of a surface atom that the species has changed, in eV", "methods_and_checks": ["Plane-wave PAW DFT in VASP 6.6.1, as the difference of total energies with and without a core hole, corrected on a surface for the hole's periodic images. Each functional takes the same structure, which r²SCAN+rVV10 in our DFT code relaxed, mostly from a learned potential's proposal. Each element's binding energies are tied to one measured line, so the functionals' agreement on their size shows little, and it's their changes between members that test them. The runs have a frozen core, and on our test molecules r²SCAN's 2p shifts of Al, Si, P and S were on average 6 to 7% larger than all-electron PySCF's, by up to 0.6 eV, and some metals' were off by as large a share or more. A small shift whose initial- and final-state parts nearly cancel can be off by a larger one. A member with unlike atoms of an element gives the sort that its note names. Unless the quantity names an element, that atom can be of another element from one member to the next, as the one that binds comes first. Outside metals each face has its own zero, its vacuum level, so a change of binding energy between faces includes that of their potentials, and spectra wouldn't show it as it stands. Members can differ in their site and coverage, and their own records have the known errors."], "members": [{"member": "0", "note": "4f7/2 of surface Ir bonded to 9 Ir, and to Mo of the species; its sort is unchecked against measurements", "r²SCAN": 0.06, "RPBE": 0.04, "PBEsol": 0.04}, {"member": "1", "note": "4f7/2 of surface Ir bonded to 9 Ir, and to Cl and Mo of the species; its sort is unchecked against measurements", "r²SCAN": -0.21, "RPBE": -0.21, "PBEsol": -0.2}], "agreement": {"margin": 0.1, "all methods": {"on_each_member's_sign": {"agree": 1, "disagree": 0, "too_close_to_tell": 1}, "on_each_pair's_order": {"agree": 1, "disagree": 0}}, "RPBE against r²SCAN": {"on_each_member's_sign": {"agree": 1, "disagree": 0, "too_close_to_tell": 1}, "on_each_pair's_order": {"agree": 1, "disagree": 0}, "mean_difference": -0.01, "mean_absolute_difference_as_percent_of_the_mean_size": 7.4, "mean_absolute_difference_in_changes_between_members_as_percent_of_their_mean_size": 7.4}, "PBEsol against r²SCAN": {"on_each_member's_sign": {"agree": 1, "disagree": 0, "too_close_to_tell": 1}, "on_each_pair's_order": {"agree": 1, "disagree": 0}, "mean_difference": -0.005, "mean_absolute_difference_as_percent_of_the_mean_size": 11.1, "mean_absolute_difference_in_changes_between_members_as_percent_of_their_mean_size": 11.1}}}]}